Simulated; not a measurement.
{"formula": "FeNiSb6", "space_group": "C2/m", "property": "Mössbauer parameters", "of": {"nucleus": "57Fe"}, "method": {"name": "r²SCAN", "program": "dft", "known_error": "In our tests its isomer shifts missed 37 measured ones by 0.07 mm/s on average, and its splittings were typically a quarter off, but far more in FeSi, FeP and FeSe and where d orbitals are nearly degenerate."}, "notes": ["The parameters are for atoms at rest. Velocities are for the γ ray of 14.41 keV. The splitting has the sign of eQVzz, for the excited level's tabulated quadrupole moment Q of +160 mb (Stone, IAEA, INDC(NDS)-0833, 2021).", "The isomer shift is against α-iron, at room temperature, from the density at the nucleus by a straight line that is fitted to the measured shifts of 37 sites.", "Spin–orbit coupling is left out, which can move the gradients at and beside Sb. In our tests it moved some heavy elements' by next to nothing, and Bi's in Bi₂Se₃ by over half."], "caution": "The crystal's structure or ground state is in some doubt; see the notes after the results.", "structure": {"cell": {"a": 12.836, "b": 9.1, "c": 9.095, "beta": 134.85}, "sites": [["Fe", "4e", 0.25, 0.25, 0], ["Ni", "4f", 0.25, 0.25, 0.5], ["Sb", "4i", 0.1595, 0, 0.5027], ["Sb", "4i", 0.1725, 0, 0.8323], ["Sb", "8j", 0.0038, 0.3416, 0.6689], ["Sb", "8j", 0.1581, 0.1651, 0.1549]], "relaxed_in": "r²SCAN", "starting_structure": "a calculated one from the Materials Project"}, "values": {"sites": {"Fe": {"isomer_shift_mm_per_s": 0.32, "quadrupole_splitting_mm_per_s": -0.24, "Vzz_1e21_V_per_m2": -1.43, "asymmetry": 0.22, "Vzz_axis": "at 65° to its shortest bond (to Sb)"}}}, "ground_state": {"method": "r²SCAN", "program": "dft", "energy_above_hull_meV_per_atom": 0, "magnetic_order": "none"}, "notes_on_the_results": {"notes": ["By Löwdin's projections, Fe's d orbitals hold 7.18 electrons, and dxy + dx²−y² − (dxz + dyz)/2 − dz² is −0.06, with z along the axis of Vzz. These counts move charge from anions to cations, so they compare only between sites with like neighbours, and to about 0.03 electron. A positive imbalance makes Vzz more positive, but uneven p orbitals, which aren't counted, often outweigh it.", "The remaining notes are on the crystal's structure and ground state.", "The ground state's bands, in r²SCAN, touch or overlap only slightly, and that functional can close a real gap."]}, "run_times": {"this_property": ["r²SCAN single point with electric field gradients, 2 runs (16 atoms): 28 s (256 k-points) and 40 s (500 k-points) on 16 vCPUs (AMD EPYC).", "r²SCAN single point (16 atoms, 256 k-points): 59 s on 16 vCPUs (Intel Xeon).", "Together these used 34 vCPU-minutes."]}}